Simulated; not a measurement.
{"material": "CuAu(101) on LaAlO₃(10−10) (rhombohedral perovskite structure)", "family": "metal films on oxides and halides", "design": {"metal": "CuAu(101)", "substrate": "LaAlO3(10-10)"}, "interface": "CuAu(101) on LaAlO₃(10−10) (rhombohedral perovskite structure)", "metal_structure": "L1₀", "model": "A clean film on a clean face, at 0 K. It is strained to a common cell with at least six of its atoms to a layer, and never to a smaller one or a multiple of that, even where the two lattices match, so it usually meets the face at many different sites. The work of adhesion is the work to part them, or twice the metal's surface energy if that is less. The contact angle follows from it by the Young–Dupré equation.", "method": "r²SCAN+rVV10 with PAW at 450 eV, in the DFT code. The learned potential PET-MAD searched for the face's reconstruction and the film's placing, and DFT relaxed the lowest that it found, with the ceramic's lower half held and the film's outer layers rigid. There is no dipole correction. Each material's crystal and surface energy, and an insulator's band edges, were calculated once beforehand, and aren't among this design's timed runs.", "check_against_measurements": {"summary": "The work of adhesion was compared with published wetting, mostly read at second hand (Harding 1970, Ogino 1973, Li 1992, Gladkikh 2015, and others). Nearly all is of liquid drops, whose works were divided by 0.78, the median ratio of the liquids' measured tensions to the calculated surface energies. On 46 pairs, changes were 0.73 J/m² off, against 0.84 for predicting none, but changes of substrate alone were no better than predicting none, and Fe, Co and Ni on silica came out about 1 J/m² too low. So the least change is supported only for a change of metal. A single contact angle, fitted to all pairs, does better, at 0.60. Pairs that reacted in the laboratory were left out, though some are allowed here, such as Ti on MgO. The angle was not scored, and the height and the barrier are unchecked. Three pairs that were found later, on Y₂O₃ and BaTiO₃, were missed by 0.4 to 0.6 J/m², and leave those figures nearly as they are. Only 16 of the listed crystals were compared, so the rest are unchecked, as are films of Sb, Bi and compounds.", "properties": {"work of adhesion": {"bar": "missed, with an error in a change of 0.73 J/m² where at most 0.45 was allowed, and 73% of signs right where 80% were needed", "least_change_taken_as_resolved": "0.8 J/m²"}}, "failed": {"a work of adhesion's change between two substrates": "an error in a change of 0.68 J/m², against a bar of 0.45 and 0.60 for predicting no change"}}, "known_limit": "The work to part is the strained film's, while the metal's surface energy is the unstrained one. The contact angle, the cap on the work of adhesion and any interface energy therefore mix the two, and may be biased where the strain changes the film's area by over 5%, as it does in this cell. The size of that bias wasn't calculated.", "warnings": ["The film is perfectly ordered, and none of its elements is let gather at a face. Its contact angle is only formal."], "work_of_adhesion_J_per_m2": 0.81, "work_to_part_J_per_m2": 0.81, "work_to_part_before_sides_relax_J_per_m2": 0.91, "work_to_part_by_PET_MAD_J_per_m2": 0.45, "contact_angle_degrees": 115, "metal_surface_energy_J_per_m2": 1.41, "ceramic_surface_energy_mean_of_both_faces_J_per_m2": 1.86, "first_layer_above_highest_ceramic_atom_angstrom": 2.12, "first_layer_to_nearest_ceramic_atom": {"Au–O": {"least_angstrom": 2.35, "mean_angstrom": 3.07}, "Au–La": {"least_angstrom": 3.36, "mean_angstrom": 3.65}, "Au–Al": {"least_angstrom": 3.17, "mean_angstrom": 4.0}, "Cu–O": {"least_angstrom": 1.95, "mean_angstrom": 3.33}, "Cu–La": {"least_angstrom": 3.44, "mean_angstrom": 4.06}, "Cu–Al": {"least_angstrom": 3.3, "mean_angstrom": 4.3}}, "in_the_top_angstrom_of_a_cell_of_the_bare_face": "2 O and 2 La", "area_angstrom2": 70.0, "film_principal_strains": [-0.0391, -0.0593], "angle_as_laid_between_film_shortest_in_plane_bond_and_face_shortest_repeat_degrees": 58.4, "k_mesh": [5, 2, 1], "electron_barrier_with_HSE06_edges_eV": 2.33, "ceramic_HSE06_gap_on_its_mesh_eV": 5.29, "barrier_range_over_the_middle_atoms_eV": 0.28, "barrier_definition": "The bulk's HSE06 conduction edge, lined up on the electrostatic potential at the slab's middle atoms, less the slab's r²SCAN+rVV10 Fermi level. The range is the span of those atoms' line-ups. That span is between single sites of a thin, relaxed slab, and isn't the mean's error. In 173 test designs the innermost atoms alone moved the mean by at most about 0.25 eV.", "bulk_HSE06_and_r2SCAN_edges_seconds_on_16_CPUs": 36, "crystals": ["LaAlO₃ is indexed in R-3c, with a = 5.353 Å, c = 13.077 Å, as DFT relaxed it. It started from the Crystallography Open Database's entry 1521190, which PET-MAD relaxed first.", "CuAu is indexed in P4/mmm, with a = 2.845 Å, c = 3.533 Å, as DFT relaxed it. It started from the Crystallography Open Database's entry 9004223, which PET-MAD relaxed first."], "structure_relaxed_by_PET_MAD": {"cell_angstrom": [[-2.028, 4.954, 0.0], [-12.102, -4.954, 0.0], [0.0, 0.0, 29.919]], "elements": ["O", "O", "O", "La", "La", "Al", "Al", "O", "O", "O", "O", "O", "O", "La", "La", "Al", "Al", "O", "O", "O", "O", "O", "O", "La", "La", "Al", "Al", "O", "O", "O", "O", "O", "O", "La", "La", "Al", "Al", "O", "O", "O", "O", "O", "O", "La", "La", "Al", "Al", "O", "O", "O", "O", "O", "O", "La", "La", "Al", "Al", "O", "O", "O", "Cu", "Cu", "Cu", "Cu", "Cu", "Cu", "Au", "Au", "Au", "Au", "Au", "Au", "Cu", "Cu", "Cu", "Cu", "Cu", "Cu", "Au", "Au", "Au", "Au", "Au", "Au", "Cu", "Cu", "Cu", "Cu", "Cu", "Cu", "Au", "Au", "Au", "Au", "Au", "Au", "Cu", "Cu", "Cu", "Cu", "Cu", "Cu", "Au", "Au", "Au", "Au", "Au", "Au"], "positions_angstrom": [[-9.143, -3.412, 5.501], [-4.887, 3.45, 5.5], [-2.165, 1.704, 6.619], [-9.204, 1.975, 6.414], [-1.154, -0.43, 6.414], [-4.099, -1.662, 6.667], [-12.167, 0.79, 6.666], [-8.427, -0.256, 6.62], [-12.676, -0.862, 6.94], [-5.618, -0.837, 6.94], [-6.52, 1.701, 7.312], [-11.534, -3.302, 7.31], [-11.018, 1.032, 8.05], [-4.028, 1.285, 8.011], [-10.05, -1.262, 8.011], [-1.026, 2.49, 7.869], [-7.066, -0.016, 7.87], [-3.108, -1.03, 8.05], [-7.554, -1.738, 8.636], [-2.582, 3.373, 8.636], [-1.46, 0.888, 8.992], [-8.498, 0.82, 8.993], [-5.961, 0.223, 9.473], [-11.146, -4.558, 9.594], [-7.12, 2.866, 9.595], [-10.082, 1.654, 9.596], [-2.006, -0.817, 9.596], [-12.173, -1.861, 9.473], [-4.518, 2.408, 10.194], [-9.612, -2.408, 10.194], [-10.579, 0.063, 10.489], [-3.482, -0.034, 10.493], [-2.956, 4.344, 11.156], [-8.009, -0.381, 11.032], [-1.948, 2.094, 11.04], [-5.061, 0.827, 11.081], [-11.094, -1.659, 11.072], [-7.151, -2.69, 11.173], [-11.651, -3.362, 11.651], [-6.63, 1.69, 11.642], [-5.572, -0.731, 12.019], [-12.543, -0.878, 12.016], [-9.983, -1.472, 12.627], [-3.069, -1.228, 12.618], [-11.113, 1.182, 12.662], [-14.113, 0.008, 12.761], [-6.043, -2.444, 12.772], [-4.154, 1.42, 12.684], [-8.545, 0.782, 13.319], [-1.585, 0.828, 13.32], [-2.463, 3.356, 13.65], [-7.487, -1.647, 13.74], [-6.7, 2.75, 14.028], [-12.0, -2.046, 14.282], [-6.017, 0.511, 14.3], [-8.99, -0.787, 13.973], [-2.938, 1.714, 14.007], [-10.963, -4.162, 14.03], [-3.922, 1.014, 15.252], [-10.306, -0.706, 15.08], [-9.829, 4.438, 17.566], [-5.728, 6.101, 17.212], [-13.942, 2.741, 17.685], [-8.825, 1.964, 17.585], [-4.698, 3.652, 17.5], [-12.924, 0.304, 17.638], [-11.376, 2.369, 17.46], [-7.299, 4.025, 17.492], [-15.283, 0.749, 16.653], [-12.4, 4.845, 17.428], [-8.313, 6.516, 17.519], [-16.305, 3.247, 16.692], [-12.108, 3.532, 19.802], [-7.923, 5.222, 19.869], [-16.05, 1.886, 18.959], [-11.078, 1.011, 19.766], [-6.91, 2.754, 19.881], [-15.01, -0.554, 19.01], [-9.507, 3.13, 19.908], [-5.326, 4.85, 19.853], [-13.666, 1.428, 19.97], [-10.508, 5.611, 19.892], [-6.33, 7.316, 19.847], [-14.698, 3.894, 19.956], [-9.906, 4.416, 22.203], [-5.872, 6.067, 22.203], [-13.94, 2.764, 22.203], [-8.892, 1.938, 22.203], [-4.858, 3.59, 22.203], [-12.926, 0.287, 22.203], [-11.416, 2.351, 22.203], [-7.382, 4.003, 22.203], [-15.45, 0.7, 22.203], [-12.43, 4.828, 22.203], [-8.396, 6.48, 22.203], [-16.464, 3.177, 22.203], [-11.493, 3.766, 24.419], [-7.459, 5.417, 24.419], [-15.528, 2.114, 24.419], [-10.479, 1.289, 24.419], [-6.445, 2.94, 24.419], [-14.514, -0.363, 24.419], [-8.969, 3.353, 24.419], [-4.935, 5.004, 24.419], [-13.004, 1.702, 24.419], [-9.983, 5.83, 24.419], [-5.949, 7.481, 24.419], [-14.018, 4.179, 24.419]]}, "structure_relaxed_by_DFT": {"cell_angstrom": [[-2.028, 4.954, 0.0], [-12.102, -4.954, 0.0], [0.0, 0.0, 29.919]], "elements": ["O", "O", "O", "La", "La", "Al", "Al", "O", "O", "O", "O", "O", "O", "La", "La", "Al", "Al", "O", "O", "O", "O", "O", "O", "La", "La", "Al", "Al", "O", "O", "O", "O", "O", "O", "La", "La", "Al", "Al", "O", "O", "O", "O", "O", "O", "La", "La", "Al", "Al", "O", "O", "O", "O", "O", "O", "La", "La", "Al", "Al", "O", "O", "O", "Cu", "Cu", "Cu", "Cu", "Cu", "Cu", "Au", "Au", "Au", "Au", "Au", "Au", "Cu", "Cu", "Cu", "Cu", "Cu", "Cu", "Au", "Au", "Au", "Au", "Au", "Au", "Cu", "Cu", "Cu", "Cu", "Cu", "Cu", "Au", "Au", "Au", "Au", "Au", "Au", "Cu", "Cu", "Cu", "Cu", "Cu", "Cu", "Au", "Au", "Au", "Au", "Au", "Au"], "positions_angstrom": [[-9.143, -3.412, 5.501], [-4.887, 3.45, 5.5], [-2.165, 1.704, 6.619], [-9.204, 1.975, 6.414], [-1.154, -0.43, 6.414], [-4.099, -1.662, 6.667], [-12.167, 0.79, 6.666], [-8.427, -0.256, 6.62], [-12.676, -0.862, 6.94], [-5.618, -0.837, 6.94], [-6.52, 1.701, 7.312], [-11.534, -3.302, 7.31], [-11.018, 1.032, 8.05], [-4.028, 1.285, 8.011], [-10.05, -1.262, 8.011], [-1.026, 2.49, 7.869], [-7.066, -0.016, 7.87], [-3.108, -1.03, 8.05], [-7.554, -1.738, 8.636], [-2.582, 3.373, 8.636], [-1.46, 0.888, 8.992], [-8.498, 0.82, 8.993], [-5.961, 0.223, 9.473], [-11.146, -4.558, 9.594], [-7.12, 2.866, 9.595], [-10.082, 1.654, 9.596], [-2.006, -0.817, 9.596], [-12.173, -1.861, 9.473], [-4.518, 2.408, 10.194], [-9.612, -2.408, 10.194], [-10.58, 0.069, 10.506], [-3.481, -0.04, 10.507], [-2.953, 4.346, 11.157], [-8.015, -0.39, 11.035], [-1.966, 2.091, 11.044], [-5.063, 0.83, 11.078], [-11.096, -1.661, 11.067], [-7.152, -2.691, 11.183], [-11.662, -3.359, 11.647], [-6.633, 1.692, 11.641], [-5.586, -0.724, 12.024], [-12.543, -0.88, 12.022], [-9.971, -1.477, 12.624], [-3.057, -1.214, 12.642], [-11.089, 1.176, 12.692], [-14.107, 0.015, 12.749], [-6.032, -2.44, 12.767], [-4.149, 1.425, 12.675], [-8.538, 0.782, 13.318], [-1.582, 0.836, 13.32], [-2.478, 3.357, 13.639], [-7.489, -1.656, 13.752], [-6.697, 2.752, 14.025], [-12.007, -2.057, 14.259], [-6.023, 0.505, 14.292], [-8.985, -0.786, 13.962], [-2.942, 1.714, 13.997], [-10.973, -4.143, 14.022], [-3.924, 0.974, 15.211], [-10.325, -0.656, 15.026], [-9.854, 4.412, 17.539], [-5.761, 6.077, 17.148], [-13.968, 2.724, 17.69], [-8.852, 1.938, 17.496], [-4.734, 3.616, 17.424], [-12.942, 0.272, 17.651], [-11.402, 2.333, 17.396], [-7.322, 4.0, 17.496], [-15.297, 0.733, 16.646], [-12.426, 4.809, 17.317], [-8.34, 6.487, 17.51], [-16.329, 3.224, 16.686], [-12.193, 3.49, 19.711], [-8.004, 5.169, 19.839], [-16.119, 1.839, 18.922], [-11.15, 0.947, 19.678], [-6.992, 2.705, 19.843], [-15.08, -0.596, 18.97], [-9.595, 3.075, 19.86], [-5.397, 4.803, 19.819], [-13.735, 1.383, 19.95], [-10.59, 5.563, 19.847], [-6.401, 7.272, 19.811], [-14.777, 3.847, 19.941], [-9.894, 4.406, 22.147], [-5.859, 6.058, 22.147], [-13.928, 2.755, 22.147], [-8.88, 1.929, 22.147], [-4.845, 3.581, 22.147], [-12.914, 0.278, 22.147], [-11.404, 2.342, 22.147], [-7.37, 3.994, 22.147], [-15.438, 0.691, 22.147], [-12.418, 4.819, 22.147], [-8.384, 6.471, 22.147], [-16.452, 3.168, 22.147], [-11.481, 3.757, 24.363], [-7.447, 5.408, 24.363], [-15.515, 2.105, 24.363], [-10.467, 1.28, 24.363], [-6.433, 2.931, 24.363], [-14.501, -0.372, 24.363], [-8.957, 3.344, 24.363], [-4.922, 4.995, 24.363], [-12.991, 1.692, 24.363], [-9.971, 5.821, 24.363], [-5.936, 7.472, 24.363], [-14.005, 4.17, 24.363]]}, "run_times": ["search of a film's placings with PET-MAD (108 atoms): 144 s on 16 vCPUs (AMD EPYC).", "r²SCAN+rVV10 relaxation of a slab, 5 runs (48 to 108 atoms): 52 to 354 s each on 16 vCPUs (AMD EPYC, Intel Xeon).", "r²SCAN+rVV10 levels of a slab (108 atoms): 121 s on 16 vCPUs (AMD EPYC)."]}